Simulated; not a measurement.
{"material": "amorphous B₀.₇Sr₀.₃O₁.₃₅ on 4H-SiC", "family": "amorphous insulators on GaN and silicon carbide", "design": {"channel": "4H-SiC", "host": "B", "guest": "Sr", "share": 0.3, "nitrogen": 0}, "what": "one periodic stack of amorphous B₀.₇Sr₀.₃O₁.₃₅ and 4H-SiC(0001), with two interfaces", "formula": "Sr15B34C120H24O78Si120", "method": "Quenched from the melt with the learned potential PET-MAD, and partly relaxed in r²SCAN with the channel's inner planes held. The barriers use this stack's line-up, HSE06 edges for the channel, and dielectric-dependent PBE0 edges for the vibrating glass. The channel is two mirrored halves, whose backs are capped with hydrogen and face each other across a gap.", "check_against_measurements": {"summary": "Barriers for holes were compared with 18 photoemission values from three groups, mostly of simple oxides on GaN. A change of insulator within one group's values was 0.63 eV off, against 1.03 eV for predicting no change, but among the metal oxides alone it was hardly better than predicting no change. Barriers for electrons failed the same check (1.6 eV off, no better than no change), and oxynitrides, the interface's own dipole and the other properties are unchecked.", "properties": {"barrier for holes": {"bar": "missed, with an error in a change of 0.63 eV, where 0.5 was allowed and predicting no change gives 1.03", "least_change_taken_as_resolved": "0.65 eV"}}, "failed": {"barrier for electrons": "an error in a change of 1.63 eV, against a bar of 0.50 and 1.60 for predicting no change"}}, "known_limit": "Against 12 measured cases on GaN and SiC, ten of this method's conduction edges were within about 0.8 eV, as often high as low. MgO's was about 3 eV too low, and that of an oxide of Al and Ti 1.5 eV too high. So a change in the barrier for electrons between insulators was no better than predicting none.", "caveats": ["By our own rule, a cell is partly crystallised if its cations' strongest Bragg peak is over half a perfect crystal's. Glassy ones have 0.15 to 0.4 of it, and some lie between.", "The hybrid's gaps of these glasses can miss those of real films by about 2 eV either way. Silica's is 9.9 eV against a measured 8.9 (Afanas'ev and Stesmans, 2000), and MgO's barriers on GaN are 2.3 eV for holes and 0.1 for electrons, against a measured 1.2 and 2.8 (Supardan and colleagues, 2019)."], "quench_ps": 13.8, "partly_crystallised": false, "strongest_bragg_peak_of_the_cations": 0.129, "barriers_ev": {"electrons": 0.982, "holes": 3.81}, "r2scan_gap_at_one_k_point_ev": 2.688, "largest_force_left_ev_angstrom": 0.08, "structure_from_learned_potential": {"lattice_angstrom": [[9.228, 5.328, 0.0], [-9.228, 5.328, 0.0], [0.0, 0.0, 50.981]], "sites_fractional": [["Si", 0.9949, 0.4958, 0.5397], ["Si", 0.1737, 0.8442, 0.5374], ["Si", 0.9993, 0.0017, 0.539], ["Si", 0.1657, 0.3317, 0.5379], ["Si", 0.3368, 0.6722, 0.5374], ["Si", 0.3341, 0.165, 0.5365], ["Si", 0.5033, 0.499, 0.5376], ["Si", 0.6607, 0.8325, 0.5364], ["Si", 0.4958, 0.005, 0.5369], ["Si", 0.6627, 0.3377, 0.5384], ["Si", 0.8374, 0.672, 0.5401], ["Si", 0.8293, 0.1645, 0.5363], ["C", 0.1646, 0.6666, 0.5274], ["C", 0.3338, 0.0024, 0.5227], ["C", 0.1661, 0.167, 0.5255], ["C", 0.3345, 0.5017, 0.5265], ["C", 0.4986, 0.8379, 0.5242], ["C", 0.4984, 0.3338, 0.5243], ["C", 0.6677, 0.6682, 0.5256], ["C", 0.8312, 0.998, 0.5252], ["C", 0.6653, 0.171, 0.5255], ["C", 0.8333, 0.5017, 0.5264], ["C", 0.0025, 0.8371, 0.526], ["C", 0.9994, 0.3333, 0.5257], ["Si", 0.1657, 0.6664, 0.489], ["Si", 0.3332, 0.0003, 0.4872], ["Si", 0.1663, 0.1662, 0.4885], ["Si", 0.3337, 0.5001, 0.4887], ["Si", 0.4996, 0.8343, 0.4878], ["Si", 0.4999, 0.3333, 0.4879], ["Si", 0.6672, 0.6667, 0.4885], ["Si", 0.8331, 0.9992, 0.4882], ["Si", 0.666, 0.1678, 0.4883], ["Si", 0.8335, 0.5005, 0.489], ["Si", 0.0003, 0.8341, 0.4888], ["Si", 0.9999, 0.3337, 0.4885], ["C", 0.1667, 0.5, 0.4759], ["C", 0.3333, 0.8333, 0.4759], ["C", 0.1667, 1.0, 0.4759], ["C", 0.3333, 0.3333, 0.4759], ["C", 0.5, 0.6667, 0.4759], ["C", 0.5, 0.1667, 0.4759], ["C", 0.6667, 0.5, 0.4759], ["C", 0.8333, 0.8333, 0.4759], ["C", 0.6667, 1.0, 0.4759], ["C", 0.8333, 0.3333, 0.4759], ["C", 0.0, 0.6667, 0.4759], ["C", 0.0, 0.1667, 0.4759], ["Si", 0.1667, 0.5, 0.4388], ["Si", 0.3333, 0.8333, 0.4388], ["Si", 0.1667, 1.0, 0.4388], ["Si", 0.3333, 0.3333, 0.4388], ["Si", 0.5, 0.6667, 0.4388], ["Si", 0.5, 0.1667, 0.4388], ["Si", 0.6667, 0.5, 0.4388], ["Si", 0.8333, 0.8333, 0.4388], ["Si", 0.6667, 1.0, 0.4388], ["Si", 0.8333, 0.3333, 0.4388], ["Si", 0.0, 0.6667, 0.4388], ["Si", 0.0, 0.1667, 0.4388], ["C", 0.1667, 0.6667, 0.4264], ["C", 0.3333, 0.0, 0.4264], ["C", 0.1667, 0.1667, 0.4264], ["C", 0.3333, 0.5, 0.4264], ["C", 0.5, 0.8333, 0.4264], ["C", 0.5, 0.3333, 0.4264], ["C", 0.6667, 0.6667, 0.4264], ["C", 0.8333, 0.0, 0.4264], ["C", 0.6667, 0.1667, 0.4264], ["C", 0.8333, 0.5, 0.4264], ["C", 0.0, 0.8333, 0.4264], ["C", 0.0, 0.3333, 0.4264], ["Si", 0.1667, 0.6667, 0.3894], ["Si", 0.3333, 0.0, 0.3894], ["Si", 0.1667, 0.1667, 0.3894], ["Si", 0.3333, 0.5, 0.3894], ["Si", 0.5, 0.8333, 0.3894], ["Si", 0.5, 0.3333, 0.3894], ["Si", 0.6667, 0.6667, 0.3894], ["Si", 0.8333, 0.0, 0.3894], ["Si", 0.6667, 0.1667, 0.3894], ["Si", 0.8333, 0.5, 0.3894], ["Si", 0.0, 0.8333, 0.3894], ["Si", 0.0, 0.3333, 0.3894], ["C", 1.0, 0.5, 0.3771], ["C", 0.1667, 0.8333, 0.3771], ["C", 0.0, 0.0, 0.3771], ["C", 0.1667, 0.3333, 0.3771], ["C", 0.3333, 0.6667, 0.3771], ["C", 0.3333, 0.1667, 0.3771], ["C", 0.5, 0.5, 0.3771], ["C", 0.6667, 0.8333, 0.3771], ["C", 0.5, 1.0, 0.3771], ["C", 0.6667, 0.3333, 0.3771], ["C", 0.8333, 0.6667, 0.3771], ["C", 0.8333, 0.1667, 0.3771], ["Si", 1.0, 0.5, 0.34], ["Si", 0.1667, 0.8333, 0.34], ["Si", 0.0, 0.0, 0.34], ["Si", 0.1667, 0.3333, 0.34], ["Si", 0.3333, 0.6667, 0.34], ["Si", 0.3333, 0.1667, 0.34], ["Si", 0.5, 0.5, 0.34], ["Si", 0.6667, 0.8333, 0.34], ["Si", 0.5, 1.0, 0.34], ["Si", 0.6667, 0.3333, 0.34], ["Si", 0.8333, 0.6667, 0.34], ["Si", 0.8333, 0.1667, 0.34], ["C", 0.1667, 0.6667, 0.3276], ["C", 0.3333, 0.0, 0.3276], ["C", 0.1667, 0.1667, 0.3276], ["C", 0.3333, 0.5, 0.3276], ["C", 0.5, 0.8333, 0.3276], ["C", 0.5, 0.3333, 0.3276], ["C", 0.6667, 0.6667, 0.3276], ["C", 0.8333, 0.0, 0.3276], ["C", 0.6667, 0.1667, 0.3276], ["C", 0.8333, 0.5, 0.3276], ["C", 0.0, 0.8333, 0.3276], ["C", 0.0, 0.3333, 0.3276], ["H", 0.1667, 0.6667, 0.3066], ["H", 0.3333, 0.0, 0.3066], ["H", 0.1667, 0.1667, 0.3066], ["H", 0.3333, 0.5, 0.3066], ["H", 0.5, 0.8333, 0.3066], ["H", 0.5, 0.3333, 0.3066], ["H", 0.6667, 0.6667, 0.3066], ["H", 0.8333, 0.0, 0.3066], ["H", 0.6667, 0.1667, 0.3066], ["H", 0.8333, 0.5, 0.3066], ["H", 0.0, 0.8333, 0.3066], ["H", 0.0, 0.3333, 0.3066], ["Si", 0.9991, 0.4943, 0.9991], ["Si", 0.1656, 0.8398, 0.9977], ["Si", 0.9951, 0.9984, 0.0018], ["Si", 0.1621, 0.333, 0.0003], ["Si", 0.336, 0.6723, 0.0003], ["Si", 0.3354, 0.1705, 0.0022], ["Si", 0.4983, 0.4975, 0.0006], ["Si", 0.6739, 0.8402, 0.0003], ["Si", 0.4969, 0.9951, 0.9992], ["Si", 0.6569, 0.3332, 0.9983], ["Si", 0.8346, 0.6665, 0.9975], ["Si", 0.8363, 0.1726, 0.0019], ["C", 0.1649, 0.6685, 0.0106], ["C", 0.3339, 0.0008, 0.012], ["C", 0.1645, 0.1667, 0.0123], ["C", 0.3314, 0.5012, 0.0115], ["C", 0.5037, 0.8347, 0.0126], ["C", 0.4997, 0.3356, 0.0143], ["C", 0.6669, 0.6681, 0.011], ["C", 0.8335, 0.004, 0.0139], ["C", 0.6629, 0.1667, 0.0106], ["C", 0.8312, 0.4968, 0.0105], ["C", 0.9984, 0.8335, 0.0122], ["C", 0.0014, 0.3357, 0.0142], ["Si", 0.1657, 0.667, 0.0486], ["Si", 0.3333, 0.9996, 0.0491], ["Si", 0.166, 0.1667, 0.0496], ["Si", 0.3328, 0.5003, 0.0491], ["Si", 0.5009, 0.8337, 0.0495], ["Si", 0.5008, 0.334, 0.0502], ["Si", 0.6671, 0.667, 0.0487], ["Si", 0.8332, 0.0004, 0.0502], ["Si", 0.6654, 0.1669, 0.0488], ["Si", 0.8328, 0.4993, 0.0484], ["Si", 0.9998, 0.8328, 0.049], ["Si", 0.0005, 0.3342, 0.0502], ["C", 0.1667, 0.5, 0.0616], ["C", 0.3333, 0.8333, 0.0616], ["C", 0.1667, 1.0, 0.0616], ["C", 0.3333, 0.3333, 0.0616], ["C", 0.5, 0.6667, 0.0616], ["C", 0.5, 0.1667, 0.0616], ["C", 0.6667, 0.5, 0.0616], ["C", 0.8333, 0.8333, 0.0616], ["C", 0.6667, 1.0, 0.0616], ["C", 0.8333, 0.3333, 0.0616], ["C", 0.0, 0.6667, 0.0616], ["C", 0.0, 0.1667, 0.0616], ["Si", 0.1667, 0.5, 0.0988], ["Si", 0.3333, 0.8333, 0.0988], ["Si", 0.1667, 1.0, 0.0988], ["Si", 0.3333, 0.3333, 0.0988], ["Si", 0.5, 0.6667, 0.0988], ["Si", 0.5, 0.1667, 0.0988], ["Si", 0.6667, 0.5, 0.0988], ["Si", 0.8333, 0.8333, 0.0988], ["Si", 0.6667, 1.0, 0.0988], ["Si", 0.8333, 0.3333, 0.0988], ["Si", 0.0, 0.6667, 0.0988], ["Si", 0.0, 0.1667, 0.0988], ["C", 0.1667, 0.6667, 0.1111], ["C", 0.3333, 0.0, 0.1111], ["C", 0.1667, 0.1667, 0.1111], ["C", 0.3333, 0.5, 0.1111], ["C", 0.5, 0.8333, 0.1111], ["C", 0.5, 0.3333, 0.1111], ["C", 0.6667, 0.6667, 0.1111], ["C", 0.8333, 0.0, 0.1111], ["C", 0.6667, 0.1667, 0.1111], ["C", 0.8333, 0.5, 0.1111], ["C", 0.0, 0.8333, 0.1111], ["C", 0.0, 0.3333, 0.1111], ["Si", 0.1667, 0.6667, 0.1482], ["Si", 0.3333, 0.0, 0.1482], ["Si", 0.1667, 0.1667, 0.1482], ["Si", 0.3333, 0.5, 0.1482], ["Si", 0.5, 0.8333, 0.1482], ["Si", 0.5, 0.3333, 0.1482], ["Si", 0.6667, 0.6667, 0.1482], ["Si", 0.8333, 0.0, 0.1482], ["Si", 0.6667, 0.1667, 0.1482], ["Si", 0.8333, 0.5, 0.1482], ["Si", 0.0, 0.8333, 0.1482], ["Si", 0.0, 0.3333, 0.1482], ["C", 1.0, 0.5, 0.1604], ["C", 0.1667, 0.8333, 0.1604], ["C", 0.0, 0.0, 0.1604], ["C", 0.1667, 0.3333, 0.1604], ["C", 0.3333, 0.6667, 0.1604], ["C", 0.3333, 0.1667, 0.1604], ["C", 0.5, 0.5, 0.1604], ["C", 0.6667, 0.8333, 0.1604], ["C", 0.5, 1.0, 0.1604], ["C", 0.6667, 0.3333, 0.1604], ["C", 0.8333, 0.6667, 0.1604], ["C", 0.8333, 0.1667, 0.1604], ["Si", 1.0, 0.5, 0.1976], ["Si", 0.1667, 0.8333, 0.1976], ["Si", 0.0, 0.0, 0.1976], ["Si", 0.1667, 0.3333, 0.1976], ["Si", 0.3333, 0.6667, 0.1976], ["Si", 0.3333, 0.1667, 0.1976], ["Si", 0.5, 0.5, 0.1976], ["Si", 0.6667, 0.8333, 0.1976], ["Si", 0.5, 1.0, 0.1976], ["Si", 0.6667, 0.3333, 0.1976], ["Si", 0.8333, 0.6667, 0.1976], ["Si", 0.8333, 0.1667, 0.1976], ["C", 0.1667, 0.6667, 0.2099], ["C", 0.3333, 0.0, 0.2099], ["C", 0.1667, 0.1667, 0.2099], ["C", 0.3333, 0.5, 0.2099], ["C", 0.5, 0.8333, 0.2099], ["C", 0.5, 0.3333, 0.2099], ["C", 0.6667, 0.6667, 0.2099], ["C", 0.8333, 0.0, 0.2099], ["C", 0.6667, 0.1667, 0.2099], ["C", 0.8333, 0.5, 0.2099], ["C", 0.0, 0.8333, 0.2099], ["C", 0.0, 0.3333, 0.2099], ["H", 0.1667, 0.6667, 0.2309], ["H", 0.3333, 0.0, 0.2309], ["H", 0.1667, 0.1667, 0.2309], ["H", 0.3333, 0.5, 0.2309], ["H", 0.5, 0.8333, 0.2309], ["H", 0.5, 0.3333, 0.2309], ["H", 0.6667, 0.6667, 0.2309], ["H", 0.8333, 0.0, 0.2309], ["H", 0.6667, 0.1667, 0.2309], ["H", 0.8333, 0.5, 0.2309], ["H", 0.0, 0.8333, 0.2309], ["H", 0.0, 0.3333, 0.2309], ["O", 0.2111, 0.8837, 0.5686], ["O", 0.51, 0.7894, 0.6077], ["O", 0.4982, 0.9274, 0.8545], ["O", 0.541, 0.0633, 0.7554], ["O", 0.6929, 0.4707, 0.6785], ["Sr", 0.637, 0.2735, 0.919], ["Sr", 0.6255, 0.1133, 0.7096], ["B", 0.864, 0.1561, 0.9232], ["O", 0.0503, 0.2377, 0.6695], ["O", 0.4735, 0.0104, 0.5685], ["O", 0.7694, 0.2796, 0.8416], ["O", 0.8595, 0.0236, 0.9317], ["B", 0.5063, 0.0834, 0.778], ["B", 0.4316, 0.8321, 0.9536], ["O", 0.1298, 0.1719, 0.6066], ["Sr", 0.1727, 0.1043, 0.9364], ["O", 0.3478, 0.568, 0.8842], ["B", 0.7238, 0.4282, 0.6994], ["O", 0.8059, 0.0518, 0.7336], ["O", 0.2541, 0.4303, 0.6092], ["O", 0.1831, 0.1327, 0.8579], ["O", 0.0188, 0.6535, 0.7127], ["O", 0.5996, 0.4469, 0.6098], ["Sr", 0.3788, 0.5404, 0.9315], ["O", 0.4062, 0.6093, 0.6395], ["O", 0.9694, 0.8556, 0.7225], ["O", 0.1362, 0.3285, 0.9679], ["O", 0.3486, 0.1966, 0.9706], ["O", 0.3109, 0.4926, 0.7642], ["O", 0.4411, 0.3184, 0.9312], ["B", 0.9972, 0.7567, 0.7171], ["B", 0.7017, 0.6011, 0.9128], ["B", 0.3921, 0.7193, 0.6252], ["B", 0.3591, 0.1563, 0.6736], ["O", 0.8179, 0.0221, 0.6759], ["B", 0.9189, 0.4276, 0.5965], ["Sr", 0.6942, 0.3214, 0.6364], ["O", 0.7097, 0.8769, 0.968], ["B", 0.1861, 0.2563, 0.6654], ["O", 0.8145, 0.1527, 0.5675], ["O", 0.8553, 0.8924, 0.8783], ["B", 0.5882, 0.426, 0.584], ["O", 0.6123, 0.326, 0.9667], ["B", 0.1053, 0.7896, 0.7956], ["Sr", 0.3429, 0.049, 0.8417], ["O", 0.6485, 0.3529, 0.5704], ["B", 0.8426, 0.9682, 0.9569], ["O", 0.4321, 0.5201, 0.7206], ["B", 0.6682, 0.2616, 0.8563], ["O", 0.0022, 0.4605, 0.9668], ["O", 0.2858, 0.7409, 0.629], ["Sr", 0.7162, 0.7205, 0.6063], ["B", 0.3114, 0.4684, 0.6331], ["O", 0.1572, 0.3229, 0.5696], ["B", 0.5602, 0.9207, 0.8338], ["O", 0.9729, 0.9423, 0.6607], ["B", 0.0913, 0.1476, 0.8446], ["Sr", 0.0375, 0.0924, 0.7123], ["O", 0.1831, 0.3329, 0.7352], ["B", 0.9517, 0.8898, 0.8917], ["O", 0.9811, 0.2903, 0.9309], ["O", 0.5615, 0.2374, 0.8707], ["O", 0.3431, 0.1468, 0.5679], ["O", 0.1682, 0.8566, 0.9665], ["B", 0.9963, 0.3185, 0.9588], ["O", 0.5183, 0.4888, 0.5696], ["O", 0.8747, 0.2861, 0.6058], ["B", 0.3492, 0.0224, 0.5781], ["B", 0.855, 0.1643, 0.5928], ["O", 0.9883, 0.4814, 0.5722], ["B", 0.329, 0.4577, 0.7373], ["O", 0.7166, 0.7854, 0.6565], ["O", 0.9795, 0.9159, 0.614], ["O", 0.7429, 0.3752, 0.7201], ["O", 0.8735, 0.0622, 0.6053], ["O", 0.1527, 0.871, 0.8153], ["B", 0.7446, 0.9401, 0.7481], ["O", 0.0044, 0.1657, 0.8308], ["O", 0.432, 0.143, 0.6927], ["B", 0.1638, 0.378, 0.7609], ["O", 0.0436, 0.3413, 0.7732], ["B", 0.0424, 0.9428, 0.6383], ["O", 0.4447, 0.817, 0.9283], ["O", 0.4838, 0.4658, 0.9689], ["O", 0.4806, 0.1046, 0.8012], ["O", 0.7773, 0.5404, 0.9108], ["O", 0.0461, 0.8871, 0.9068], ["Sr", 0.5288, 0.6544, 0.7939], ["B", 0.8283, 0.9105, 0.6631], ["Sr", 0.9606, 0.494, 0.7501], ["O", 0.9935, 0.0069, 0.5704], ["O", 0.8223, 0.2431, 0.6715], ["O", 0.2332, 0.173, 0.6782], ["O", 0.6288, 0.6639, 0.9141], ["B", 0.4718, 0.3293, 0.9581], ["O", 0.6864, 0.8328, 0.7628], ["B", 0.8944, 0.1733, 0.6705], ["O", 0.3582, 0.697, 0.9681], ["Sr", 0.0109, 0.6707, 0.9375], ["Sr", 0.8373, 0.1927, 0.8039], ["O", 0.3638, 0.6944, 0.5695], ["Sr", 0.6286, 0.8839, 0.8951], ["B", 0.1814, 0.3027, 0.5951], ["O", 0.6341, 0.5011, 0.7969], ["O", 0.8652, 0.1959, 0.9704], ["O", 0.6284, 0.9186, 0.8139], ["B", 0.4963, 0.774, 0.5812], ["O", 0.3543, 0.0298, 0.6065], ["O", 0.6286, 0.8213, 0.5686], ["B", 0.7026, 0.438, 0.7911], ["O", 0.8422, 0.6669, 0.9665], ["O", 0.8446, 0.6814, 0.5712], ["B", 0.3104, 0.0505, 0.6296], ["O", 0.0584, 0.7059, 0.7761], ["Sr", 0.0963, 0.7425, 0.6057], ["B", 0.9958, 0.0426, 0.5974], ["O", 0.9023, 0.5097, 0.614], ["O", 0.7745, 0.3779, 0.7843], ["O", 0.4148, 0.6036, 0.8364], ["O", 0.759, 0.1416, 0.9075], ["O", 0.1752, 0.953, 0.6406], ["O", 0.4854, 0.9635, 0.9672], ["O", 0.4009, 0.1591, 0.6469], ["B", 0.3769, 0.5817, 0.8601], ["O", 0.295, 0.3752, 0.6534], ["Sr", 0.5314, 0.5759, 0.6778], ["O", 0.9719, 0.9984, 0.9693]]}, "structure_after_r2scan": {"lattice_angstrom": [[9.228, 5.328, 0.0], [-9.228, 5.328, 0.0], [0.0, 0.0, 50.981]], "sites_fractional": [["Si", 0.9963, 0.4951, 0.5391], ["Si", 0.1734, 0.8429, 0.537], ["Si", 0.9995, 0.9998, 0.5386], ["Si", 0.1655, 0.33, 0.5376], ["Si", 0.3359, 0.67, 0.5373], ["Si", 0.3341, 0.1639, 0.5363], ["Si", 0.5038, 0.4975, 0.5375], ["Si", 0.66, 0.83, 0.5365], ["Si", 0.4963, 0.0032, 0.5366], ["Si", 0.6632, 0.3359, 0.5381], ["Si", 0.8387, 0.6701, 0.5395], ["Si", 0.8289, 0.1627, 0.5362], ["C", 0.1649, 0.6658, 0.5273], ["C", 0.3343, 0.0015, 0.5226], ["C", 0.1662, 0.1658, 0.5255], ["C", 0.3345, 0.5, 0.5267], ["C", 0.4985, 0.8361, 0.5244], ["C", 0.4987, 0.3324, 0.5244], ["C", 0.6681, 0.6668, 0.5257], ["C", 0.8308, 0.9964, 0.5255], ["C", 0.6656, 0.1694, 0.5255], ["C", 0.8336, 0.4998, 0.5263], ["C", 0.0026, 0.8359, 0.5257], ["C", 0.9992, 0.3316, 0.5258], ["Si", 0.1658, 0.6663, 0.4889], ["Si", 0.3334, 0.0002, 0.4871], ["Si", 0.1664, 0.166, 0.4884], ["Si", 0.3338, 0.4998, 0.4887], ["Si", 0.4996, 0.8341, 0.4878], ["Si", 0.4999, 0.3331, 0.4879], ["Si", 0.6673, 0.6666, 0.4885], ["Si", 0.8329, 0.9986, 0.4883], ["Si", 0.666, 0.1675, 0.4883], ["Si", 0.8334, 0.4999, 0.4889], ["Si", 0.0004, 0.8339, 0.4886], ["Si", 0.9997, 0.3332, 0.4884], ["C", 0.1667, 0.5, 0.4759], ["C", 0.3333, 0.8333, 0.4759], ["C", 0.1667, 1.0, 0.4759], ["C", 0.3333, 0.3333, 0.4759], ["C", 0.5, 0.6667, 0.4759], ["C", 0.5, 0.1667, 0.4759], ["C", 0.6667, 0.5, 0.4759], ["C", 0.8333, 0.8333, 0.4759], ["C", 0.6667, 1.0, 0.4759], ["C", 0.8333, 0.3333, 0.4759], ["C", 0.0, 0.6667, 0.4759], ["C", 0.0, 0.1667, 0.4759], ["Si", 0.1667, 0.5, 0.4388], ["Si", 0.3333, 0.8333, 0.4388], ["Si", 0.1667, 1.0, 0.4388], ["Si", 0.3333, 0.3333, 0.4388], ["Si", 0.5, 0.6667, 0.4388], ["Si", 0.5, 0.1667, 0.4388], ["Si", 0.6667, 0.5, 0.4388], ["Si", 0.8333, 0.8333, 0.4388], ["Si", 0.6667, 1.0, 0.4388], ["Si", 0.8333, 0.3333, 0.4388], ["Si", 0.0, 0.6667, 0.4388], ["Si", 0.0, 0.1667, 0.4388], ["C", 0.1667, 0.6667, 0.4264], ["C", 0.3333, 0.0, 0.4264], ["C", 0.1667, 0.1667, 0.4264], ["C", 0.3333, 0.5, 0.4264], ["C", 0.5, 0.8333, 0.4264], ["C", 0.5, 0.3333, 0.4264], ["C", 0.6667, 0.6667, 0.4264], ["C", 0.8333, 0.0, 0.4264], ["C", 0.6667, 0.1667, 0.4264], ["C", 0.8333, 0.5, 0.4264], ["C", 0.0, 0.8333, 0.4264], ["C", 0.0, 0.3333, 0.4264], ["Si", 0.1667, 0.6667, 0.3894], ["Si", 0.3333, 0.0, 0.3894], ["Si", 0.1667, 0.1667, 0.3894], ["Si", 0.3333, 0.5, 0.3894], ["Si", 0.5, 0.8333, 0.3894], ["Si", 0.5, 0.3333, 0.3894], ["Si", 0.6667, 0.6667, 0.3894], ["Si", 0.8333, 0.0, 0.3894], ["Si", 0.6667, 0.1667, 0.3894], ["Si", 0.8333, 0.5, 0.3894], ["Si", 0.0, 0.8333, 0.3894], ["Si", 0.0, 0.3333, 0.3894], ["C", 1.0, 0.5, 0.3771], ["C", 0.1667, 0.8333, 0.3771], ["C", 0.0, 0.0, 0.3771], ["C", 0.1667, 0.3333, 0.3771], ["C", 0.3333, 0.6667, 0.3771], ["C", 0.3333, 0.1667, 0.3771], ["C", 0.5, 0.5, 0.3771], ["C", 0.6667, 0.8333, 0.3771], ["C", 0.5, 1.0, 0.3771], ["C", 0.6667, 0.3333, 0.3771], ["C", 0.8333, 0.6667, 0.3771], ["C", 0.8333, 0.1667, 0.3771], ["Si", 1.0, 0.5, 0.34], ["Si", 0.1667, 0.8333, 0.34], ["Si", 0.0, 0.0, 0.34], ["Si", 0.1667, 0.3333, 0.34], ["Si", 0.3333, 0.6667, 0.34], ["Si", 0.3333, 0.1667, 0.34], ["Si", 0.5, 0.5, 0.34], ["Si", 0.6667, 0.8333, 0.34], ["Si", 0.5, 1.0, 0.34], ["Si", 0.6667, 0.3333, 0.34], ["Si", 0.8333, 0.6667, 0.34], ["Si", 0.8333, 0.1667, 0.34], ["C", 0.1667, 0.6667, 0.3276], ["C", 0.3333, 0.0, 0.3276], ["C", 0.1667, 0.1667, 0.3276], ["C", 0.3333, 0.5, 0.3276], ["C", 0.5, 0.8333, 0.3276], ["C", 0.5, 0.3333, 0.3276], ["C", 0.6667, 0.6667, 0.3276], ["C", 0.8333, 0.0, 0.3276], ["C", 0.6667, 0.1667, 0.3276], ["C", 0.8333, 0.5, 0.3276], ["C", 0.0, 0.8333, 0.3276], ["C", 0.0, 0.3333, 0.3276], ["H", 0.1667, 0.6667, 0.3066], ["H", 0.3333, 0.0, 0.3066], ["H", 0.1667, 0.1667, 0.3066], ["H", 0.3333, 0.5, 0.3066], ["H", 0.5, 0.8333, 0.3066], ["H", 0.5, 0.3333, 0.3066], ["H", 0.6667, 0.6667, 0.3066], ["H", 0.8333, 0.0, 0.3066], ["H", 0.6667, 0.1667, 0.3066], ["H", 0.8333, 0.5, 0.3066], ["H", 0.0, 0.8333, 0.3066], ["H", 0.0, 0.3333, 0.3066], ["Si", 0.9982, 0.4917, 0.9995], ["Si", 0.1654, 0.8377, 0.9978], ["Si", 0.9965, 0.9977, 0.002], ["Si", 0.1625, 0.3321, 0.0002], ["Si", 0.3369, 0.6709, 1.0], ["Si", 0.336, 0.1691, 0.0025], ["Si", 0.4985, 0.4952, 0.0004], ["Si", 0.675, 0.839, 0.0001], ["Si", 0.4972, 0.9939, 0.9992], ["Si", 0.658, 0.3313, 0.9989], ["Si", 0.8345, 0.665, 0.9975], ["Si", 0.8362, 0.17, 0.0019], ["C", 0.1654, 0.667, 0.0102], ["C", 0.3338, 0.999, 0.0119], ["C", 0.1653, 0.1661, 0.0123], ["C", 0.3323, 0.5004, 0.0112], ["C", 0.5043, 0.8336, 0.0123], ["C", 0.5001, 0.3342, 0.0144], ["C", 0.6669, 0.6665, 0.0107], ["C", 0.8342, 0.0026, 0.0139], ["C", 0.6635, 0.165, 0.0107], ["C", 0.8315, 0.4959, 0.0107], ["C", 0.9989, 0.8321, 0.0121], ["C", 0.0011, 0.3335, 0.0142], ["Si", 0.1659, 0.6667, 0.0485], ["Si", 0.3333, 0.9992, 0.0491], ["Si", 0.166, 0.1666, 0.0496], ["Si", 0.3329, 0.5001, 0.049], ["Si", 0.5011, 0.8334, 0.0494], ["Si", 0.5008, 0.3338, 0.0502], ["Si", 0.6669, 0.6667, 0.0487], ["Si", 0.8332, 0.0002, 0.0502], ["Si", 0.6655, 0.1664, 0.0488], ["Si", 0.8328, 0.499, 0.0485], ["Si", 0.9998, 0.8325, 0.049], ["Si", 0.0004, 0.3337, 0.0502], ["C", 0.1667, 0.5, 0.0616], ["C", 0.3333, 0.8333, 0.0616], ["C", 0.1667, 1.0, 0.0616], ["C", 0.3333, 0.3333, 0.0616], ["C", 0.5, 0.6667, 0.0616], ["C", 0.5, 0.1667, 0.0616], ["C", 0.6667, 0.5, 0.0616], ["C", 0.8333, 0.8333, 0.0616], ["C", 0.6667, 1.0, 0.0616], ["C", 0.8333, 0.3333, 0.0616], ["C", 0.0, 0.6667, 0.0616], ["C", 0.0, 0.1667, 0.0616], ["Si", 0.1667, 0.5, 0.0988], ["Si", 0.3333, 0.8333, 0.0988], ["Si", 0.1667, 1.0, 0.0988], ["Si", 0.3333, 0.3333, 0.0988], ["Si", 0.5, 0.6667, 0.0988], ["Si", 0.5, 0.1667, 0.0988], ["Si", 0.6667, 0.5, 0.0988], ["Si", 0.8333, 0.8333, 0.0988], ["Si", 0.6667, 1.0, 0.0988], ["Si", 0.8333, 0.3333, 0.0988], ["Si", 0.0, 0.6667, 0.0988], ["Si", 0.0, 0.1667, 0.0988], ["C", 0.1667, 0.6667, 0.1111], ["C", 0.3333, 0.0, 0.1111], ["C", 0.1667, 0.1667, 0.1111], ["C", 0.3333, 0.5, 0.1111], ["C", 0.5, 0.8333, 0.1111], ["C", 0.5, 0.3333, 0.1111], ["C", 0.6667, 0.6667, 0.1111], ["C", 0.8333, 0.0, 0.1111], ["C", 0.6667, 0.1667, 0.1111], ["C", 0.8333, 0.5, 0.1111], ["C", 0.0, 0.8333, 0.1111], ["C", 0.0, 0.3333, 0.1111], ["Si", 0.1667, 0.6667, 0.1482], ["Si", 0.3333, 0.0, 0.1482], ["Si", 0.1667, 0.1667, 0.1482], ["Si", 0.3333, 0.5, 0.1482], ["Si", 0.5, 0.8333, 0.1482], ["Si", 0.5, 0.3333, 0.1482], ["Si", 0.6667, 0.6667, 0.1482], ["Si", 0.8333, 0.0, 0.1482], ["Si", 0.6667, 0.1667, 0.1482], ["Si", 0.8333, 0.5, 0.1482], ["Si", 0.0, 0.8333, 0.1482], ["Si", 0.0, 0.3333, 0.1482], ["C", 1.0, 0.5, 0.1604], ["C", 0.1667, 0.8333, 0.1604], ["C", 0.0, 0.0, 0.1604], ["C", 0.1667, 0.3333, 0.1604], ["C", 0.3333, 0.6667, 0.1604], ["C", 0.3333, 0.1667, 0.1604], ["C", 0.5, 0.5, 0.1604], ["C", 0.6667, 0.8333, 0.1604], ["C", 0.5, 1.0, 0.1604], ["C", 0.6667, 0.3333, 0.1604], ["C", 0.8333, 0.6667, 0.1604], ["C", 0.8333, 0.1667, 0.1604], ["Si", 1.0, 0.5, 0.1976], ["Si", 0.1667, 0.8333, 0.1976], ["Si", 0.0, 0.0, 0.1976], ["Si", 0.1667, 0.3333, 0.1976], ["Si", 0.3333, 0.6667, 0.1976], ["Si", 0.3333, 0.1667, 0.1976], ["Si", 0.5, 0.5, 0.1976], ["Si", 0.6667, 0.8333, 0.1976], ["Si", 0.5, 1.0, 0.1976], ["Si", 0.6667, 0.3333, 0.1976], ["Si", 0.8333, 0.6667, 0.1976], ["Si", 0.8333, 0.1667, 0.1976], ["C", 0.1667, 0.6667, 0.2099], ["C", 0.3333, 0.0, 0.2099], ["C", 0.1667, 0.1667, 0.2099], ["C", 0.3333, 0.5, 0.2099], ["C", 0.5, 0.8333, 0.2099], ["C", 0.5, 0.3333, 0.2099], ["C", 0.6667, 0.6667, 0.2099], ["C", 0.8333, 0.0, 0.2099], ["C", 0.6667, 0.1667, 0.2099], ["C", 0.8333, 0.5, 0.2099], ["C", 0.0, 0.8333, 0.2099], ["C", 0.0, 0.3333, 0.2099], ["H", 0.1667, 0.6667, 0.2309], ["H", 0.3333, 0.0, 0.2309], ["H", 0.1667, 0.1667, 0.2309], ["H", 0.3333, 0.5, 0.2309], ["H", 0.5, 0.8333, 0.2309], ["H", 0.5, 0.3333, 0.2309], ["H", 0.6667, 0.6667, 0.2309], ["H", 0.8333, 0.0, 0.2309], ["H", 0.6667, 0.1667, 0.2309], ["H", 0.8333, 0.5, 0.2309], ["H", 0.0, 0.8333, 0.2309], ["H", 0.0, 0.3333, 0.2309], ["O", 0.2113, 0.8831, 0.5683], ["O", 0.5032, 0.7586, 0.6083], ["O", 0.5293, 0.8832, 0.8521], ["O", 0.5441, 0.017, 0.7527], ["O", 0.7094, 0.4392, 0.6767], ["Sr", 0.6358, 0.2444, 0.9221], ["Sr", 0.6244, 0.0749, 0.7064], ["B", 0.872, 0.1522, 0.9222], ["O", 0.0497, 0.2098, 0.6698], ["O", 0.4736, 0.0083, 0.5683], ["O", 0.7867, 0.2178, 0.8444], ["O", 0.8667, 0.0209, 0.9314], ["B", 0.5138, 0.0286, 0.776], ["B", 0.4334, 0.8306, 0.9534], ["O", 0.1321, 0.1674, 0.6062], ["Sr", 0.1815, 0.0577, 0.9382], ["O", 0.3882, 0.58, 0.8833], ["B", 0.7417, 0.3948, 0.6971], ["O", 0.8019, 0.0011, 0.7326], ["O", 0.2512, 0.425, 0.6094], ["O", 0.2053, 0.0802, 0.8575], ["O", 0.0746, 0.6345, 0.7192], ["O", 0.5985, 0.4399, 0.6101], ["Sr", 0.3746, 0.5224, 0.9322], ["O", 0.388, 0.5911, 0.6425], ["O", 0.0017, 0.8238, 0.7235], ["O", 0.1363, 0.3297, 0.9678], ["O", 0.3506, 0.1926, 0.9708], ["O", 0.3267, 0.4442, 0.7612], ["O", 0.4471, 0.3076, 0.931], ["B", 0.0416, 0.7317, 0.7209], ["B", 0.6969, 0.5744, 0.9171], ["B", 0.3875, 0.7043, 0.6265], ["B", 0.3639, 0.1386, 0.6741], ["O", 0.8132, 0.9976, 0.6746], ["B", 0.9273, 0.4259, 0.5959], ["Sr", 0.6929, 0.3012, 0.6325], ["O", 0.7137, 0.8781, 0.9677], ["B", 0.1878, 0.2353, 0.6654], ["O", 0.8114, 0.147, 0.5677], ["O", 0.858, 0.862, 0.8772], ["B", 0.5876, 0.4208, 0.584], ["O", 0.6143, 0.3213, 0.9672], ["B", 0.0971, 0.7201, 0.802], ["Sr", 0.3672, 0.9968, 0.8423], ["O", 0.649, 0.3488, 0.5706], ["B", 0.8483, 0.9695, 0.957], ["O", 0.4351, 0.4635, 0.7165], ["B", 0.6869, 0.199, 0.8597], ["O", 0.9971, 0.4545, 0.9671], ["O", 0.2932, 0.7437, 0.63], ["Sr", 0.7218, 0.7149, 0.6043], ["B", 0.3029, 0.4529, 0.6338], ["O", 0.1551, 0.3188, 0.5696], ["B", 0.5928, 0.8746, 0.8319], ["O", 0.9709, 0.9187, 0.6608], ["B", 0.1195, 0.098, 0.843], ["Sr", 0.0325, 0.0451, 0.71], ["O", 0.1888, 0.2825, 0.7334], ["B", 0.952, 0.8572, 0.891], ["O", 0.9788, 0.2894, 0.9308], ["O", 0.5748, 0.1772, 0.8723], ["O", 0.3436, 0.1453, 0.5678], ["O", 0.167, 0.8535, 0.9661], ["B", 0.9954, 0.3147, 0.959], ["O", 0.521, 0.4868, 0.5698], ["O", 0.8913, 0.2858, 0.6052], ["B", 0.3494, 0.0204, 0.5775], ["B", 0.8609, 0.1598, 0.5922], ["O", 0.9945, 0.4834, 0.5719], ["B", 0.3369, 0.405, 0.734], ["O", 0.7155, 0.7598, 0.6556], ["O", 0.9843, 0.9108, 0.614], ["O", 0.7641, 0.344, 0.7178], ["O", 0.8752, 0.055, 0.6049], ["O", 0.1626, 0.8039, 0.8207], ["B", 0.7293, 0.8824, 0.745], ["O", 0.0401, 0.1192, 0.8277], ["O", 0.4353, 0.1201, 0.693], ["B", 0.1779, 0.334, 0.7588], ["O", 0.0614, 0.3031, 0.7721], ["B", 0.045, 0.9304, 0.6382], ["O", 0.4471, 0.8189, 0.9278], ["O", 0.4837, 0.4594, 0.9687], ["O", 0.4877, 0.0406, 0.7998], ["O", 0.7697, 0.5113, 0.9136], ["O", 0.0438, 0.8526, 0.9064], ["Sr", 0.5389, 0.5998, 0.7925], ["B", 0.8252, 0.8855, 0.6623], ["Sr", 0.9624, 0.4475, 0.7517], ["O", 0.9954, 0.0011, 0.5703], ["O", 0.8237, 0.2208, 0.6699], ["O", 0.2395, 0.157, 0.6788], ["O", 0.6322, 0.6457, 0.9181], ["B", 0.4743, 0.3226, 0.9582], ["O", 0.6611, 0.7642, 0.7566], ["B", 0.8951, 0.1504, 0.6695], ["O", 0.3608, 0.695, 0.9675], ["Sr", 0.0048, 0.6496, 0.9388], ["Sr", 0.8653, 0.1522, 0.8052], ["O", 0.3595, 0.6899, 0.5697], ["Sr", 0.6405, 0.8649, 0.8974], ["B", 0.1808, 0.2981, 0.5947], ["O", 0.6281, 0.4313, 0.7968], ["O", 0.8651, 0.1896, 0.9702], ["O", 0.6612, 0.8735, 0.8118], ["B", 0.4914, 0.7589, 0.5816], ["O", 0.3565, 0.0273, 0.6062], ["O", 0.6243, 0.813, 0.5689], ["B", 0.6998, 0.3705, 0.7918], ["O", 0.8429, 0.6646, 0.9664], ["O", 0.8489, 0.6762, 0.5706], ["B", 0.314, 0.0421, 0.6297], ["O", 0.0323, 0.6363, 0.7831], ["Sr", 0.103, 0.7338, 0.6042], ["B", 0.9997, 0.0374, 0.5971], ["O", 0.9049, 0.5033, 0.6138], ["O", 0.7747, 0.3132, 0.7854], ["O", 0.4243, 0.5669, 0.8348], ["O", 0.771, 0.1327, 0.9049], ["O", 0.1792, 0.9454, 0.6409], ["O", 0.4855, 0.9626, 0.9668], ["O", 0.407, 0.1474, 0.6474], ["B", 0.4035, 0.5708, 0.8591], ["O", 0.2907, 0.3506, 0.6519], ["Sr", 0.5381, 0.5338, 0.6738], ["O", 0.9767, 0.9979, 0.9693]]}, "definitions": "The barrier for holes is the channel's valence edge less the insulator's, and that for electrons is the insulator's conduction edge less the channel's. By our own rule, the glass's valence edge passes over one filled level for every 20 anions, which in oxides usually puts it 0.2 to 0.7 eV under the highest, and with nitrogen can put it further. Its conduction edge passes over up to as many empty levels that are spread over fewer than ten atoms.", "run_times": ["r²SCAN and HSE06 on the channel's crystal (8 atoms): 8 s on 16 vCPUs (Intel Xeon).", "melt, quench and vibrations of the glass with PET-MAD, 6 runs (122 atoms): 3,415 to 3,608 s each on 4 vCPUs (AMD EPYC).", "r²SCAN relaxation of the glass in the DFT code, 6 runs (122 atoms): 306 to 1,105 s each on 16 vCPUs (AMD EPYC, Intel Xeon).", "levels of the glass in the DFT code, once with HSE06 and twice with dielectric-dependent PBE0, 6 runs (122 atoms): 267 to 363 s each on 16 vCPUs (AMD EPYC).", "melt and quench of the insulator on the channel with PET-MAD, 10 runs (295 atoms): 872 to 2,196 s each on 16 vCPUs (AMD EPYC, Intel Xeon).", "r²SCAN relaxation of the stack in the DFT code, 10 runs (391 atoms): 268 to 475 s each on 16 vCPUs (AMD EPYC, Intel Xeon)."]}